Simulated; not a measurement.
{"formula": "Sc3AgN", "space_group": "I4/mcm", "property": "plasma frequency and Fermi velocity", "method": {"name": "r²SCAN", "program": "The DFT code and BoltzTraP2 26.3.1", "known_error": "In our tests on 28 metals, its plasma frequencies missed the measured ones by 13% in the median and were mostly too high, most of all in the magnets Fe and FeSn, at 1.7 and 2.6 times the measured."}, "notes": ["BoltzTraP2 interpolated the bands from 904 irreducible k-points. The sums over the Fermi surface are at 300 K, without spin–orbit coupling. The plasma frequency is Drude's, unscreened. All electrons are taken to have one mean free path λ, which isn't calculated. Correlations that make electrons heavier are left out."], "values": {"plasma_frequency_eV": 2.64, "rms_fermi_velocity_1e5_m_per_s": 2.38, "resistivity_times_mean_free_path_1e-16_ohm_m2": 19.2, "lowest_plasma_frequency_eV": 2.49, "highest_plasma_frequency_eV": 2.91, "resistivity_times_mean_free_path_along_best_axis_1e-16_ohm_m2": 15.5, "resistivity_times_mean_free_path_along_worst_axis_1e-16_ohm_m2": 21.9}, "structure": {"cell": {"a": 6.201, "c": 8.92}, "sites": [["Sc", "4a", 0, 0, 0.25], ["Sc", "8h", 0.2033, 0.7033, 0], ["Ag", "4b", 0, 0.5, 0.25], ["N", "4c", 0, 0, 0]], "relaxed_in": "r²SCAN", "starting_structure": "a calculated one from the Open Quantum Materials Database"}, "ground_state": {"method": "r²SCAN", "program": "dft", "energy_above_hull_meV_per_atom": 0, "magnetic_order": "none"}, "notes_on_the_results": {"notes": ["The plasma frequency is 2.49 eV in the ab plane and 2.91 along c, with a root mean square of 2.64. On their own k-mesh, these sums have 0.81 states per eV and atom at the Fermi level.", "The resistivity times λ is 21.9 × 10⁻¹⁶ Ω m² in the ab plane and 15.5 along c, with a harmonic mean of 19.2.", "The remaining notes are on the crystal's structure and ground state.", "The crystal's relaxation began in space group C2/c with 10 atoms in the primitive cell, and ended within 0.03 Å of the higher symmetry of space group I4/mcm."]}, "run_times": {"this_property": ["r²SCAN single point with band energies, 5 runs (10 atoms, 300 k-points): from 16 s (bands at 121 k-points) to 46 s (bands at 904 k-points) on 16 vCPUs, summing to 2.1 min.", "BoltzTraP2, band interpolation and Boltzmann transport, 3 runs (10 atoms, 7 bands): from 4 s (121 irreducible k-points) to 5 s (904 irreducible k-points) on 4 vCPUs (AMD EPYC), summing to 13 s.", "Together these used 34 vCPU-minutes."]}}